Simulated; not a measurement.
{"formula": "MgRuF6", "space_group": "R-3", "property": "magnetic ordering temperature, exchange couplings and magnons", "method": {"name": "r²SCAN fit to collinear orders' energies, with a classical Monte Carlo", "program": "The DFT code and UppASD 6.0.2", "known_error": "On insulators in our tests, it came within a quarter of the measured ordering temperature for 8 of 17, and was mostly too high."}, "notes": ["Those differ slightly, which adds to the error of any difference between the runs, and can by itself fail a check.", "These values belong to the calculated collinear order, which may well not be the real one, and another order would have others.", "The couplings are from the energies of collinear orders, with the relaxed crystal held. 18 runs were made, in cells of up to 32 atoms. The k-meshes have 48 to 108 points. The order's distortion, which is averaged out of the structure, is left out of these runs too. It lowers the calculated order, so the model can understate that order's stability and its ordering temperature.", "The Curie–Weiss temperature is much rougher than an ordering temperature, and can have the wrong sign where couplings compete.", "With the same couplings, quantum spins S would have mean-field and Curie–Weiss temperatures (S + 1)/S times as large as these classical ones.", "The remaining notes are on the crystal's structure and ground state.", "r²SCAN can choose the wrong magnetic order, or give one to a crystal that really has none."], "caution": "Some of these results are doubtful; see the notes after them.", "values": {"neel_temperature_K": null}, "structure": {"cell": {"a": 5.036, "c": 13.68}, "sites": [["Mg", "3a", 0, 0, 0], ["Ru", "3b", 0, 0, 0.5], ["F", "18f", 0.0075, 0.378, 0.2493]], "relaxed_in": "r²SCAN", "starting_structure": "a calculated one, made by putting other elements into a structure from the Materials Project or the Crystallography Open Database and relaxing it with the learned potential PET-OMat"}, "ground_state": {"method": "r²SCAN", "program": "dft", "energy_above_hull_meV_per_atom": 0, "magnetic_order": "antiferromagnetic", "kind_of_order_is_decided_in_this_method": false}, "notes_on_the_results": {"notes": ["The fit is too poor for any of the figures below to be given as a value. Such a misfit comes from couplings of more than two spins, from orbitals that are filled differently in different orders, or from longer couplings than could be fitted.", "They are fitted to E = −Σ J e·e over pairs of unit vectors, so a positive J favours parallel spins. There are 6 couplings, out to 8.9 Å, which take in those of longer bonds. Of the couplings, 3 are too small to tell from none, and taken as none. The fit misses the energies by 0.30 meV per spin, where those energies span 3.0 meV per spin. The spins are Ru 2.0 μB, by the orders' net moments.", "The chief couplings in meV, each with the first atom's number of such neighbours and how their spins lie: Ru–Ru +0.22 (6 at 7.39 Å, opposed), −0.30 (6 at 8.72 Å, 67% opposed), +0.21 (6 at 8.94 Å, 33% opposed).", "All of one atom's couplings add up to: Ru −0.31 meV. In such a sum each counts as positive where it favours this order. In the model, parallel spins lie 0.55 meV per spin below this order, with the structure held.", "Cooled in UppASD, the model ends in a spiral or canted state, 1.0 meV per spin below this order. In that state the Ru–Ru pairs at 7.39 Å that are opposed in this order have a mean cosine of +0.58, and the Ru–Ru pairs at 8.94 Å that are parallel in this order have a mean cosine of −0.30.", "In a classical Monte Carlo (UppASD) the cooled state orders at 3.7 K, against 6.8 K in mean field. That state isn't the collinear order that was calculated. The order's stiffness depends on distant couplings, which stand in for all longer ones, so the Monte Carlo's figure is rough. The Curie–Weiss temperature is +3.1 K.", "The remaining notes are on the crystal's structure and ground state.", "The magnetic order is undecided, since the lowest states are too close to rank with confidence.", "A distortion to a lower symmetry strains the crystal by up to 1.0% and shifts atoms by up to 0.03 Å, which is averaged out in the structure that is given.", "Without a U, the gap in r²SCAN of a compound with moments on an open d shell can be several times too narrow.", "The ground state leaves out spin–orbit coupling, which is strong on Ru, and can change or remove the moments, and with them the order and any gap."]}, "run_times": {"this_property": ["r²SCAN single point, 16 runs (spin-polarised): from 11 s (16 atoms, 108 k-points) to 43 s (32 atoms, 60 k-points) on 16 vCPUs (AMD EPYC), summing to 6.7 min.", "r²SCAN single point, 2 runs (16 atoms, 108 k-points, spin-polarised): 17 to 20 s each on 4 vCPUs (AMD EPYC).", "UppASD, classical Heisenberg Monte Carlo temperature scan with the model's ground state (2 spins and 18 couplings per cell, supercells of some thousands of spins): 30 s on 16 vCPUs (AMD EPYC).", "Together these used 2.0 vCPU-hours."]}}